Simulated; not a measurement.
{"formula": "Ni5PdSbTe2", "space_group": "I4mm", "property": "relaxed structure and formation energy", "method": {"name": "r²SCAN", "program": "dft", "known_error": "On compounds other than oxides and halides in our tests, it missed measured formation enthalpies by 0.06 eV per atom and volumes by 1.6% on average. Its competing phases and elements may have used any of our builds. Put on one zero, their energies agreed within 0.13 meV per atom in nine of ten, but about one magnetic run in fifty ended in another state."}, "notes": ["A learned potential took the relaxation's first steps, and DFT finished it. No distortion of lower symmetry was looked for, except any that an order of spins or orbitals brings, so the crystal may be unstable against one.", "The values with spin–orbit coupling rest on a further run, with no atom moved. All the others leave it out.", "The hull is built from a list of measured and predicted phases of these elements, in the same method. Most of those were relaxed by a learned potential and then loosely by DFT, which in a few left the potential's cell as it was.", "In our tests the cohesive energies of 22 transition metals missed by 0.4 eV per atom on average, and a compound carries its elements' errors in proportion.", "The states at the Fermi level are averaged over about 0.1 eV.", "A label such as Ni1 counts that element's sites, in the structure's order.", "Our list of phases has no other structure of this formula, so none was compared."], "values": {"formation_energy_eV_per_atom": -0.177, "energy_above_hull_meV_per_atom": 32, "cohesive_energy_eV_per_atom": 4.0, "band_gap_eV": 0.0, "states_at_fermi_level_per_eV_per_atom": 0.5, "unenhanced_sommerfeld_coefficient_mJ_per_K2_per_mol_of_atoms": 1.17, "density_g_per_cm3": 8.87, "volume_Å3_per_atom": 16.17, "magnetic_order": "none", "formation_energy_with_spin_orbit_eV_per_atom": -0.169, "band_gap_with_spin_orbit_eV": 0.0, "states_at_fermi_level_with_spin_orbit_per_eV_per_atom": 0.5, "dimensions_of_bonding": 3, "is_polar": true, "nearest_neighbours_Å": {"Ni–Te": 2.48, "Ni–Ni": 2.57, "Ni–Sb": 2.57, "Pd–Te": 2.68}, "neighbours": {"Ni1": "8 Ni (4 at 2.57 and 4 at 2.58 Å) and 4 Sb at 2.75 Å [cuboctahedron]", "Ni2": "2 Te at 2.48 Å, 6 Ni (2 at 2.57 and 4 at 2.75 Å) and 2 Sb at 2.58 Å", "Ni3": "2 Te at 2.56 Å, 2 Sb at 2.57 Å, 6 Ni (2 at 2.58 and 4 at 2.75 Å) and 2 Pd at 2.81 Å", "Pd": "5 Te (1 at 2.68 and 4 at 2.77 Å) and 4 Ni at 2.81 Å", "Sb": "12 Ni (4 at 2.57, 4 at 2.58 and 4 at 2.75 Å) [cuboctahedron]", "Te1": "4 Ni at 2.48 Å and 1 Pd at 2.68 Å", "Te2": "4 Ni at 2.56 Å and 4 Pd at 2.77 Å"}, "shortest_distances_of_other_pairs_Å": {"Pd–Sb": 3.71, "Pd–Pd": 3.89, "Sb–Sb": 3.89}, "lowest_mixture_of_other_formulas": [{"formula": "Ni5SbTe2", "space_group": "I4/mmm", "share_of_atoms": 0.732, "formation_energy_eV_per_atom": -0.189, "structure_is_from": "Alexandria"}, {"formula": "Pd3Te2", "space_group": "R32", "share_of_atoms": 0.098, "formation_energy_eV_per_atom": -0.398, "structure_is_from": "OQMD"}, {"formula": "Ni", "share_of_atoms": 0.098}, {"formula": "Pd8Sb3", "space_group": "R-3c", "share_of_atoms": 0.072, "formation_energy_eV_per_atom": -0.45, "structure_is_from": "the Materials Project"}], "energy_above_that_mixture_meV_per_atom": 32}, "structure": {"cell": {"a": 3.887, "c": 19.266}, "sites": [["Ni", "2a", 0, 0, 0], ["Ni", "4b", 0, 0.5, 0.0871], ["Ni", "4b", 0, 0.5, 0.4117], ["Pd", "2a", 0, 0, 0.3064], ["Sb", "2a", 0, 0, 0.4992], ["Te", "2a", 0, 0, 0.1673], ["Te", "2a", 0, 0, 0.8249]], "relaxed_in": "r²SCAN", "before_relaxation": {"source": "a calculated one, made by putting other elements into a structure from the Materials Project or the Crystallography Open Database and relaxing it with the learned potential PET-OMat", "space_group": "I4mm", "cell": {"a": 3.886, "c": 19.601}, "sites": [["Ni", "2a", 0, 0, 0], ["Ni", "4b", 0, 0.5, 0.0883], ["Ni", "4b", 0, 0.5, 0.4108], ["Pd", "2a", 0, 0, 0.3055], ["Sb", "2a", 0, 0, 0.4992], ["Te", "2a", 0, 0, 0.1684], ["Te", "2a", 0, 0, 0.8228]]}}, "notes_on_the_results": {"notes": ["Through its 5 Te, Pd shares edges with 4 Pd, and corners with 4 Pd (Pd–Te–Pd 165°). That count leaves out Ni and Sb.", "The formation energy is relative to ferromagnetic fcc Ni, fcc Pd (ferromagnetic in r²SCAN, unlike the real metal; the moments lower that metal by about 10 meV per Pd atom), rhombohedral Sb and trigonal Te.", "No lower state came from starting with parallel or opposed spins. The first, coarse run had moments, which died in the relaxation."]}, "run_times": {"relaxation_and_ground_state": ["r²SCAN single point, 10 runs: from 13 s (9 atoms, 256 k-points, light settings) to 71 s (18 atoms, 128 k-points, spin-polarised, light settings) on 4 vCPUs (AMD EPYC), summing to 4.5 min.", "r²SCAN single point, 2 runs (18 atoms, spin-polarised, light settings): 20 s (128 k-points) and 49 s (196 k-points) on 16 vCPUs (AMD EPYC).", "r²SCAN relaxation, 2 runs (9 atoms, 256 k-points, spin-polarised, 5 steps): 14 to 17 s each on 16 vCPUs (AMD EPYC).", "r²SCAN single point with band energies (9 atoms, 288 k-points, bands at 157 k-points): 15 s on 16 vCPUs (AMD EPYC).", "r²SCAN single point with density of states (9 atoms, 144 k-points, 1,152-point k-mesh for the density of states): 30 s on 4 vCPUs (AMD EPYC).", "r²SCAN+SOC single point with density of states (9 atoms, 144 k-points, 1,152-point k-mesh for the density of states): 28 s on 16 vCPUs (AMD EPYC).", "Together these used 58 vCPU-minutes."]}}